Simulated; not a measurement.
{"formula": "Ba2RhIrSn4", "space_group": "Amm2", "property": "Bader charges", "method": {"name": "r²SCAN, with Bader's analysis of the density", "program": "our DFT code", "known_error": "In our tests on over 100 crystals, our DFT code's and VASP's mean charges of an element differed by 0.01 e in the median, and by about 0.3 e at most, in perchlorates, where our DFT code's match a calculation with all the electrons."}, "notes": ["Sites are numbered by element in the order of the structure's list, and are given only where an element's atoms differ by 0.05 e or more.", "A Bader charge is not an oxidation state: in a salt it's usually smaller, and in an alloy it also counts how the atoms share the space.", "Our own script averages the atoms' charges, and gives any maximum of the density on a bond between two like atoms of a non-metal or metalloid to those atoms.", "Electrons between the atoms, as in an electride, count as an atom's unless the density has a maximum there.", "The values leave out spin–orbit coupling."], "structure": {"cell": {"a": 7.699, "b": 4.391, "c": 12.701}, "sites": [["Ba", "2a", 0, 0, 0], ["Ba", "2b", 0.5, 0, 0.104], ["Rh", "2a", 0, 0, 0.2695], ["Ir", "2b", 0.5, 0, 0.8341], ["Sn", "4c", 0.1976, 0, 0.7188], ["Sn", "4c", 0.3012, 0, 0.3831]], "relaxed_in": "r²SCAN", "starting_structure": "a calculated one from the Open Quantum Materials Database"}, "values": {"mean_charges_e": {"Ba": 1.24, "Rh": -1.04, "Ir": -1.4, "Sn": -0.01}, "charges_of_unlike_sites_e": {"Sn1": -0.04, "Sn2": 0.03}, "mean_basin_volumes_Å3": {"Ba": 28.0, "Rh": 23.3, "Ir": 26.5, "Sn": 27.2}}, "ground_state": {"method": "r²SCAN", "program": "our DFT code", "energy_above_hull_meV_per_atom": 2, "magnetic_order": "none"}, "run_times": {"this_property": ["Our DFT code, r²SCAN single point with Bader charges (8 atoms, 432 k-points): 39 s on 4 vCPUs (AMD EPYC)."]}}